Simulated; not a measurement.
{"formula": "MnPd8As2", "space_group": "Cm", "property": "orbital make-up of the electronic states", "method": {"name": "r²SCAN, with Löwdin's projections of the states", "program": "our DFT code", "known_error": "In our tests on 61 crystals, our DFT code and VASP agreed within 0.05 eV on a centre and 1 point on a share nine times in ten, but another choice of orbitals often changes a share by 10 to 60% of itself, and typically moves a centre by 0.1 eV, or by 0.3 for an early metal's d and 0.7 for a metal's p."}, "notes": ["Our DFT code projects the states on free atoms' orbitals, made orthogonal by Löwdin's method, and our own script averages over energy, so counts and shares are approximate.", "A shell's centre is the mean energy of the middle 80% of its filled states, over all its element's atoms, and its marks are the means around their 10% and 90% points. Its count includes its share of the bonds, so a formally empty shell has one too.", "Energies are from the Fermi level, and states are counted down to −12 eV, or −17 for As 4s and As 4p. A shell may have gaps between its marks, so its centre is a mean and needn't be a level. Weight in a distant band can pull a mark far out, and the centre too.", "Densities of states are of both spins, and are converged to about 5%, except beside narrow peaks and in dips. Those at the Fermi level are averaged over about 0.1 eV, so beside a steep edge they take in its tail.", "The rest of the states lies in shells that aren't named, such as most elements' outer s, or in no orbital, as between the atoms. Most metals' empty p shells aren't projected on, so their neighbours' counts and shares take in part of that weight.", "The remaining notes are on the crystal's structure and ground state.", "r²SCAN can give a metal moments that are too large, or that the real one lacks, and can choose the wrong order."], "caution": "The crystal's structure or ground state is in some doubt; see the notes after the results.", "structure": {"cell": {"a": 6.852, "b": 12.757, "c": 4.829, "beta": 126.29}, "sites": [["Mn", "2a", 0, 0, 0], ["Pd", "2a", 0.3792, 0, 0.6906], ["Pd", "2a", 0.5879, 0, 0.3799], ["Pd", "4b", 0.2519, 0.3098, 0.7739], ["Pd", "4b", 0.2655, 0.1723, 0.247], ["Pd", "4b", 0.4777, 0.3833, 0.478], ["As", "4b", 0.0356, 0.3402, 0.047]], "relaxed_in": "r²SCAN", "starting_structure": "a calculated one from the Alexandria database"}, "values": {"filled_shells": {"Mn 3d": {"electrons_per_atom": 5.4, "centre_eV": -3.13, "lower_mark_eV": -4.6, "upper_mark_eV": -1.4}, "Pd 4d": {"electrons_per_atom": 9.3, "centre_eV": -2.88, "lower_mark_eV": -5.0, "upper_mark_eV": -1.1}, "As 4s": {"electrons_per_atom": 1.6, "centre_eV": -12.06, "lower_mark_eV": -12.8, "upper_mark_eV": -4.3}, "As 4p": {"electrons_per_atom": 3.4, "centre_eV": -4.96, "lower_mark_eV": -6.5, "upper_mark_eV": -1.1}}, "states_at_the_fermi_level_per_eV_per_atom": 0.39, "mean_states_per_eV_per_atom_in_ranges_from_the_fermi_level": {"−1.5 to 0 eV": 1.03, "−0.3 to 0 eV": 0.43, "0 to 0.3 eV": 0.39, "0 to 1.5 eV": 0.34}, "shares_at_the_fermi_level_percent": {"Pd 4d": 52, "As 4p": 18, "As 4s": 5, "Mn 3d": 4, "the rest": 22}, "states_at_the_fermi_level_per_eV_per_atom_of_its_element": {"Mn 3d": 0.16, "Pd 4d": 0.28, "As 4s": 0.1, "As 4p": 0.38}}, "ground_state": {"method": "r²SCAN", "program": "our DFT code", "energy_above_hull_meV_per_atom": 66, "magnetic_order": "antiferromagnetic", "kind_of_order_is_decided_in_this_method": false}, "notes_on_the_results": {"notes": ["Within 1.5 eV of the Fermi level the density of states, per eV and atom and averaged over about 0.1 eV, is highest (1.75) at the lower end of that range. Within 1.5 eV of the Fermi level it is lowest (0.28) at +0.65 eV.", "The remaining notes are on the crystal's structure and ground state.", "The magnetic order is undecided, since the lowest states are too close to rank with confidence."]}, "run_times": {"this_property": ["Our DFT code, r²SCAN single point with density of states (22 atoms, 168 k-points, 1,144-point k-mesh for the density of states, spin-polarised): 23 min on 16 vCPUs (Intel Xeon)."]}}